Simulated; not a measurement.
{"formula": "Li2PaTaO6", "space_group": "P2_1/c", "property": "spin–orbit splittings at the band edges", "method": {"name": "r²SCAN with spin–orbit coupling", "program": "dft", "known_error": "In our tests on 11 semiconductors with no atom heavier than tellurium, r²SCAN's split-off energies were typically 5% under the measured ones (in Carrier and Wei, arXiv:cond-mat/0403409), while its gaps are usually too narrow, and its spin splittings have had only one test against measurement (Sakano et al., arXiv:1205.3005)."}, "notes": ["The bands, and so the gap, were made self-consistent with spin–orbit coupling, with no atom moved.", "The crystal has an inversion, which with time reversal keeps every level twofold, so no band's spins are split.", "Coordinates of k are in the reciprocal axes of the conventional cell.", "The remaining notes are on the crystal's structure and ground state.", "Few compounds of Pa have been made, so a missing competing phase is likelier than usual.", "Where empty 5f levels set the gap, that in r²SCAN can be far narrower than a hybrid functional's, and we haven't tested it against measurement.", "With spin–orbit coupling a gap in r²SCAN is usually too narrow, so it needn't be nearer the real one than the gap without."], "structure": {"cell": {"a": 5.323, "b": 5.684, "c": 9.492, "beta": 124.06}, "sites": [["Li", "4e", 0.2436, 0.0276, 0.7462], ["Pa", "2a", 0, 0, 0], ["Ta", "2d", 0.5, 0, 0.5], ["O", "4e", 0.1337, 0.536, 0.7632], ["O", "4e", 0.2549, 0.1756, 0.564], ["O", "4e", 0.401, 0.699, 0.5655]], "relaxed_in": "r²SCAN", "starting_structure": "a calculated one from the Alexandria database"}, "values": {"r²SCAN_gap_without_the_coupling_eV": 3.58, "r²SCAN_gap_with_the_coupling_eV": 3.39, "valence_top_at": "zone-boundary point k = (0.5, 0, 0)", "conduction_bottom_at": "zone-boundary point k = (0.5, 0, 0)", "valence_spin_splitting_meV": 0, "valence_spin_splitting_coefficient_α_eV_Å": 0, "conduction_spin_splitting_meV": 0, "conduction_spin_splitting_coefficient_α_eV_Å": 0}, "ground_state": {"method": "r²SCAN", "program": "dft", "energy_above_hull_meV_per_atom": 66, "magnetic_order": "none"}, "notes_on_the_results": {"notes": ["Without the coupling, the conduction edge at the zone-boundary point k = (0.5, 0, 0) has three levels within 191 meV. With it, the second pair of levels there lies 67 meV higher than the first, and the third 366 meV higher. The closest fit to one threefold level has a split-off energy of 305 meV, with the reverse of the coupling's sign in p orbitals. That doesn't count as a value, since they may be unrelated f levels of Pa.", "Without the coupling, the valence edge isn't a threefold level that lies clear of the other bands, so it gets no split-off energy."]}, "run_times": {"this_property": ["r²SCAN+SOC single point with band energies (20 atoms, 36 k-points, with a search for the band edges over many further k-points): 17 s on 16 vCPUs (Intel Xeon)."]}}